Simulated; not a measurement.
{"formula": "ScHf2Fe", "space_group": "Cmcm", "property": "relaxed structure and formation energy", "method": {"name": "r²SCAN", "program": "dft", "known_error": "On magnetic metals in our tests, it missed measured formation enthalpies by 0.08 eV per atom and volumes by 2% on average. Its competing phases and elements may have used any of our builds. Put on one zero, their energies agreed within 0.13 meV per atom in nine of ten, but about one magnetic run in fifty ended in another state."}, "notes": ["A learned potential took the relaxation's first steps, and DFT finished it. No distortion of lower symmetry was looked for, except any that an order of spins or orbitals brings, so the crystal may be unstable against one.", "The values with spin–orbit coupling rest on a further run, with no atom moved and the spins started along c. All the others leave it out.", "The hull is built from a list of measured and predicted phases of these elements, in the same method. Most of those were relaxed by a learned potential and then loosely by DFT, which in a few left the potential's cell as it was.", "In our tests the cohesive energies of 22 transition metals missed by 0.4 eV per atom on average, and a compound carries its elements' errors in proportion.", "The states at the Fermi level are averaged over about 0.1 eV.", "The formation energy is relative to hcp Sc (ferromagnetic in r²SCAN, unlike the real metal; the moments lower that metal by about 40 meV per Sc atom), hcp Hf and ferromagnetic bcc Fe.", "Our list of phases has no other structure of this formula, so none was compared.", "r²SCAN puts the magnetic metals Cr, Fe and Co too low in energy beside many of their compounds, so one that has been made can seem unstable, most of all where that element is among its competing phases. In our tests, the formation energies of CoSb, Co₂P, Zr₂Co, HfCo₂, FeGe, FeSi and Cr₃Si lay about 0.1 to 0.2 eV per atom above measured ones, but those of Pt's alloys with Cr or Fe (CrPt₃, FePt, FePt₃ and Fe₃Pt) lay about as far below.", "r²SCAN can give a metal moments that are too large, or that the real one lacks, and can choose the wrong order."], "values": {"formation_energy_eV_per_atom": 0.013, "energy_above_hull_meV_per_atom": 111, "cohesive_energy_eV_per_atom": 5.34, "band_gap_eV": 0.0, "states_at_fermi_level_per_eV_per_atom": 0.95, "unenhanced_sommerfeld_coefficient_mJ_per_K2_per_mol_of_atoms": 2.23, "density_g_per_cm3": 9.6, "volume_Å3_per_atom": 19.79, "magnetic_order": "antiferromagnetic", "kind_of_order_is_decided_in_this_method": true, "net_moment_μB_per_formula_unit": 0.0, "formation_energy_with_spin_orbit_eV_per_atom": 0.005, "band_gap_with_spin_orbit_eV": 0.0, "states_at_fermi_level_with_spin_orbit_per_eV_per_atom": 0.98, "dimensions_of_bonding": 3, "is_polar": false, "nearest_neighbours_Å": {"Hf–Fe": 2.61, "Sc–Fe": 2.74}, "neighbours": {"Sc": "2 Fe at 2.74 Å (76° apart), 8 Hf (4 at 3.22 and 4 at 3.24 Å) and 2 Sc at 3.39 Å", "Hf": "3 Fe (2 at 2.61 and 1 at 2.89 Å), 6 Hf at 3.13 to 3.39 Å and 4 Sc (2 at 3.22 and 2 at 3.24 Å)", "Fe": "6 Hf (4 at 2.61 and 2 at 2.89 Å) and 2 Sc at 2.74 Å"}, "shortest_distances_of_other_pairs_Å": {"Fe–Fe": 3.39}, "lowest_mixture_of_other_formulas": [{"formula": "ScHf5", "space_group": "P-62m", "share_of_atoms": 0.45, "formation_energy_eV_per_atom": -0.006, "structure_is_from": "the Materials Project"}, {"formula": "HfFe2", "space_group": "Fd-3m", "share_of_atoms": 0.375, "formation_energy_eV_per_atom": -0.256, "structure_is_from": "the Materials Project"}, {"formula": "Sc", "share_of_atoms": 0.175}], "energy_above_that_mixture_meV_per_atom": 111}, "structure": {"cell": {"a": 3.387, "b": 11.139, "c": 8.391}, "sites": [["Sc", "4c", 0, 0.0615, 0.25], ["Hf", "8f", 0, 0.3595, 0.0595], ["Fe", "4c", 0, 0.7546, 0.25]], "relaxed_in": "r²SCAN", "before_relaxation": {"source": "a calculated one from the Alexandria database", "space_group": "Cmcm", "cell": {"a": 3.363, "b": 10.87, "c": 8.57}, "sites": [["Sc", "4c", 0, 0.0692, 0.25], ["Hf", "8f", 0, 0.3593, 0.0624], ["Fe", "4c", 0, 0.7631, 0.25]]}}, "run_times": {"relaxation_and_ground_state": ["The learned potential PET-OMat, first guess at the structure, which DFT may not use (8 atoms): 7 s on 4 vCPUs (AMD EPYC).", "r²SCAN single point, 7 runs (8 atoms): from 16 s (192 k-points, light settings) to 62 s (192 k-points, spin-polarised, light settings) on 4 vCPUs (AMD EPYC), summing to 3.8 min.", "r²SCAN single point, 15 runs (spin-polarised): from 15 s (16 atoms, 80 k-points, light settings) to 63 s (32 atoms, 48 k-points, light settings) on 16 vCPUs (AMD EPYC), summing to 7.2 min.", "r²SCAN relaxation, 2 runs (spin-polarised): 27 s (8 atoms, 288 k-points, 6 steps) and 48 s (16 atoms, 144 k-points, 8 steps) on 16 vCPUs (AMD EPYC).", "r²SCAN single point with band energies (16 atoms, 324 k-points, bands at 162 k-points, spin-polarised): 92 s on 16 vCPUs (AMD EPYC).", "r²SCAN single point with density of states (16 atoms, 72 k-points, 576-point k-mesh for the density of states, spin-polarised): 31 s on 16 vCPUs (AMD EPYC).", "r²SCAN+SOC single point with density of states (16 atoms, 72 k-points, 576-point k-mesh for the density of states): 2.8 min on 16 vCPUs (AMD EPYC).", "Together these used 3.8 vCPU-hours."]}}